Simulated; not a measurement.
{"formula": "Sc2HfNi4Si4", "space_group": "Immm", "property": "electric field gradients and quadrupole couplings", "method": {"name": "r²SCAN", "program": "our DFT code", "known_error": "In our tests on 74 crystals, 83 quadrupole couplings of various elements lay typically 10% from the measured ones, and within 25% four times in five, though small ones can be far off."}, "notes": ["The gradients are for atoms at rest. Vzz is the tensor's principal value of largest size. A coupling is the size of eQVzz/h, for the isotope's tabulated quadrupole moment Q (Stone, IAEA, INDC(NDS)-0833, 2021). A site's number counts its element's sites in the structure's order.", "Spin–orbit coupling is left out, which can move the gradients at and beside Hf. In our tests it moved some heavy elements' by next to nothing, and Bi's in Bi₂Se₃ by over half.", "The gradient at Ni is less sure than the known error says. In our repeats of gradients over 0.3 × 10²¹ V/m² that passed our other checks, our DFT code's and VASP's sizes differed by over a quarter at 17 of 48 sites of Ni and 12 of 44 of Ir, against 4% of all others."], "caution": "Some of these results are doubtful; see the notes after them.", "structure": {"cell": {"a": 3.816, "b": 6.388, "c": 12.574}, "sites": [["Sc", "4i", 0, 0, 0.3739], ["Hf", "2b", 0, 0.5, 0.5], ["Ni", "8l", 0, 0.1966, 0.1771], ["Si", "4g", 0, 0.3049, 0], ["Si", "4j", 0.5, 0, 0.2181]], "relaxed_in": "r²SCAN", "starting_structure": "a calculated one from the Open Quantum Materials Database"}, "values": {"sites": {"Sc": {"Vzz_1e21_V_per_m2": 1.22, "asymmetry": 0.98, "isotope": "45Sc", "quadrupole_coupling_size_MHz": 6.5, "highest_NQR_line_MHz": 1.25}, "Hf": {"Vzz_1e21_V_per_m2": 3.82, "asymmetry": 0.26, "isotope": "177Hf", "quadrupole_coupling_size_MHz": 311, "highest_NQR_line_MHz": 66.2}, "Ni": {"Vzz_1e21_V_per_m2": -3.0, "asymmetry": 0.42, "isotope": "61Ni", "quadrupole_coupling_size_MHz": 11.7, "highest_NQR_line_MHz": 6.04}, "Si1": {"Vzz_1e21_V_per_m2": 2.77, "asymmetry": 0.02}, "Si2": {"Vzz_1e21_V_per_m2": -1.98, "asymmetry": 0.37}}}, "ground_state": {"method": "r²SCAN", "program": "our DFT code", "energy_above_hull_meV_per_atom": 15, "magnetic_order": "none"}, "notes_on_the_results": {"notes": ["At Hf, Ni, Si1 and Si2, a coarser mesh of k-points may change the gradient by up to a quarter, or by 0.04 × 10²¹ V/m² where it is small.", "Where the asymmetry is near 1, Vzz's sign and axis say little."]}, "run_times": {"this_property": ["Our DFT code, r²SCAN single point with electric field gradients (11 atoms, 1,280 k-points): 17 s on 16 vCPUs (AMD EPYC).", "Our DFT code, r²SCAN single point with electric field gradients (11 atoms, 648 k-points): 37 s on 4 vCPUs (AMD EPYC).", "Together these used 7.0 vCPU-minutes."]}}